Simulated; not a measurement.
{"formula": "Be(NH3)2F2", "space_group": "P2_1/c", "property": "band gap", "method": {"name": "HSE06, without phonons or spin–orbit coupling, but for the values that name the coupling", "program": "dft", "known_error": "In our tests on crystals of molecules or rare-gas atoms, HSE06's gap was 2 to 4.6 eV narrower than our G₀W₀'s and 3.8 narrower than one measured band gap, though 0.3 above one edge of absorption."}, "values": {"band_gap_eV": 8.15, "gap_type": "direct", "valence_top_at": "Γ", "conduction_bottom_at": "Γ", "least_direct_gap_eV": 8.15, "band_gap_with_spin_orbit_eV": 8.15}, "structure": {"cell": {"a": 4.783, "b": 6.612, "c": 10.287, "beta": 91.56}, "sites": [["Be", "4e", 0.145, 0.1357, 0.1822], ["N", "4e", 0.2756, 0.148, 0.6075], ["N", "4e", 0.3008, 0.5805, 0.6214], ["H", "4e", 0.1553, 0.0296, 0.6363], ["H", "4e", 0.2417, 0.7012, 0.6757], ["H", "4e", 0.2504, 0.6128, 0.5263], ["H", "4e", 0.2574, 0.1525, 0.5081], ["H", "4e", 0.4784, 0.1132, 0.6304], ["H", "4e", 0.5134, 0.5718, 0.6304], ["F", "4e", 0.1715, 0.6335, 0.3469], ["F", "4e", 0.2006, 0.1389, 0.3296]], "relaxed_in": "r²SCAN+rVV10", "starting_structure": "a calculated one from the Materials Project"}, "ground_state": {"method": "r²SCAN+rVV10", "program": "dft", "energy_above_hull_meV_per_atom": 0, "band_gap_eV": 6.78, "magnetic_order": "none"}, "notes_on_the_results": {"notes": ["Spin–orbit coupling doesn't change the gap in r²SCAN on this structure, and so is taken not to change HSE06's."]}, "run_times": {"this_property": ["HSE06 single point with band energies (44 atoms, 16 k-points, bands at 4 k-points): 40 s on 16 vCPUs (Intel Xeon).", "r²SCAN single point (44 atoms, 30 k-points): 9 s on 4 vCPUs (AMD EPYC).", "r²SCAN single point (44 atoms, 120 k-points): 9 s on 16 vCPUs (AMD EPYC).", "r²SCAN single point with band energies, 2 runs (44 atoms, 30 k-points): 5 s (bands at 5 k-points) and 9 s (bands at 71 k-points) on 16 vCPUs (AMD EPYC).", "r²SCAN+SOC single point with band energies (44 atoms, 30 k-points, with a search for the band edges over many further k-points): 15 s on 16 vCPUs (Intel Xeon).", "Together these used 21 vCPU-minutes.", "Of these, the runs added for a study of the band edges with spin–orbit coupling (methods run: r²SCAN, r²SCAN+SOC) used 11 vCPU-minutes.", "A calculation may also rest on runs that weren't added for it."]}}